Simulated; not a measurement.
{"formula": "Na4Pd(PO4)2", "space_group": "C2/m", "property": "spin–orbit splittings at the band edges", "method": {"name": "r²SCAN with spin–orbit coupling", "program": "dft", "known_error": "In our tests on 11 semiconductors with no atom heavier than tellurium, r²SCAN's split-off energies were typically 5% under the measured ones (in Carrier and Wei, arXiv:cond-mat/0403409), while its gaps are usually too narrow, and its spin splittings have had only one test against measurement (Sakano et al., arXiv:1205.3005)."}, "notes": ["The bands, and so the gap, were made self-consistent with spin–orbit coupling, with no atom moved.", "The crystal has an inversion, which with time reversal keeps every level twofold, so no band's spins are split.", "Coordinates of k are in the reciprocal axes of the conventional cell.", "The remaining notes are on the crystal's structure and ground state.", "In our tests on compounds of Rh, Ir, Pd, Pt or Au with oxygen or a halogen, the gap in r²SCAN was typically 30 to 50% narrower than HSE06's, which may itself be too wide."], "values": {"r²SCAN_gap_without_the_coupling_eV": 2.49, "r²SCAN_gap_with_the_coupling_eV": 2.46, "valence_top_at": "near k = (0.44, 0.44, 0.47)", "conduction_bottom_at": "zone-boundary point k = (0, 0, 0.5)", "valence_spin_splitting_meV": 0, "valence_spin_splitting_coefficient_α_eV_Å": 0, "conduction_spin_splitting_meV": 0, "conduction_spin_splitting_coefficient_α_eV_Å": 0}, "structure": {"cell": {"a": 8.701, "b": 7.01, "c": 6.359, "beta": 93.89}, "sites": [["Na", "4g", 0, 0.2492, 0], ["Na", "4i", 0.3428, 0, 0.3577], ["Pd", "2c", 0, 0, 0.5], ["P", "4i", 0.2292, 0, 0.8015], ["O", "4i", 0.1994, 0, 0.0338], ["O", "4i", 0.3993, 0, 0.7613], ["O", "8j", 0.1411, 0.1714, 0.6859]], "relaxed_in": "r²SCAN", "starting_structure": "a calculated one from the Open Quantum Materials Database"}, "ground_state": {"method": "r²SCAN", "program": "dft", "energy_above_hull_meV_per_atom": 30, "magnetic_order": "none"}, "notes_on_the_results": {"notes": ["Without the coupling, the valence edge at the zone-boundary point k = (0.5, 0.5, −0.5) has three levels within 479 meV. With it, the second pair of levels there lies 198 meV lower than the first, and the third 575 meV lower. The closest fit to one threefold level has a split-off energy of 290 meV. That doesn't count as a value, since levels so far apart may be unrelated, and fit by chance.", "Without the coupling, the conduction edge isn't a threefold level that lies clear of the other bands, so it gets no split-off energy.", "The remaining notes are on the crystal's structure and ground state.", "The crystal's relaxation began in space group P-1 with 15 atoms in the primitive cell, and ended within 0.03 Å of the higher symmetry of space group C2/m."]}, "run_times": {"this_property": ["r²SCAN+SOC single point with band energies (15 atoms, 48 k-points, with a search for the band edges over many further k-points): 18 s on 16 vCPUs (Intel Xeon)."]}}